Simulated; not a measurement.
{"property": "core-level binding energies and their shifts (XPS)", "surface": "amorphous Ta₂O₅ with 4.7 OH per nm²", "species": "MeOH (methanol), adsorbed whole. Its O is bonded to 1 Ta of the surface.", "structure_from": "r²SCAN+rVV10 in our DFT code relaxed it, after a search with a learned potential. It's the lowest structure found in which the adsorbate stays whole, and its reactions, which may lead lower, weren't searched for. In that functional it lies at -1.04 eV from the clean slab and the free adsorbate.", "series": ["Core levels after adsorption of water and the alcohols, ROH, on amorphous Ta₂O₅ with 4.7 OH per nm², changing the group R", "Core levels after adsorption of MeOH on hydroxylated amorphous oxides, changing the oxide"], "slab": "The slab was cut from a glass that the learned potential PET-MAD-S 1.6 quenched from the melt, and that r²SCAN+rVV10 relaxed to zero stress. Its lower part is held, and carries three split water molecules. That potential placed the water, and annealed the slab, and r²SCAN+rVV10 then chose among several forms. Here its cell has 67 O, 24 Ta, 16 H and C in all, on 1.27 nm², which makes 0.79 of the added species per nm². This is one patch of 1.3 nm² of one glass, whose sites differ from each other and from other patches'. The clean face is metastable, as a rearranged form of a slab of 102 atoms lies about 1.0 eV lower in r²SCAN+rVV10.", "definition": "A binding energy is the energy that takes one electron out of that atom's core shell, with the other electrons relaxed and the nuclei held, as in the main line of an X-ray photoelectron spectrum (XPS). It counts from the clean face's vacuum level, with the substrate's own lines held where they are on the clean face, as spectra are aligned in practice. A measured spectrum counts from the sample's Fermi level, and so lies several eV lower, so it's the distances between the lines here, the substrate's included, that compare with one. A shift is this line less the other, so that a positive one is a higher binding energy. Its initial-state part is the change in the depth of the shell's Kohn–Sham level without a hole, and its final-state part is the rest, which is negative where the hole is better screened. Satellites, multiplets and vibrations are left out.", "method": "Plane-wave PAW DFT in VASP 6.6.1, in r²SCAN, HSE06 and PBEsol, all on that one structure, with a cutoff of 450 eV, real-space projectors, Gaussian smearing of 0.05 eV, the Γ point, and the Coulomb kernel cut off across the vacuum. The PAW files are O, Ta_pv, H and C. Each energy is the difference of two self-consistent total energies, with and without the hole (ΔSCF). The hole is spherical and has no spin, and the rest of the core is frozen. The runs have no spin. The electron leaves the slab. Our own classical correction turns the thin slab, with a hole in every cell, into a thick solid with one hole. It treats the hole as a charge in a layered dielectric (after Komsa and Pasquarello, Phys. Rev. Lett. 110, 095505, 2013), whose permittivity is the slab's own answer to a field in r²SCAN. With a hole the bands' fillings are held, with few or no empty bands, so VASP's warnings of too few bands and of their order are expected. The energy is minimised until a step gains under 3 meV, or for at most 16 steps (twice, if those still gain over 30), in PBEsol from the ground state's orbitals, and then in each other functional from the last one's. That aims at the state which grows out of the ground state, though where the hole pulls an empty level down, electrons can drift into it. Charges are Bader's, from critic2, and count the hole's own. They're only a rough guide to a shift, since a hole makes its atom's basin swell, and the border between two atoms of one element moves easily. So a species' gain of Bader electrons overstates what the hole draws from the slab, most of all where its atom is bonded to the surface. A bond here is a distance within about 0.4 Å of the sum of two covalent radii.", "scale": "The calculation gives only differences, so each functional is made to match one measured line of each element, which no shift depends on: O 1s at 539.9 eV in H2O gas (as given by Ozaki et al., 2016); C 1s at 290.84 eV in CH4 gas (as given by Wang and Chong, 2025); Ta 4f7/2 at 21.6 eV from the Fermi level in tantalum (as given by the X-Ray Data Booklet), with HSE06 made to match r²SCAN on TaCl5 gas instead. ", "known_errors": "Our lab check was on OH, water and small molecules on oxides, half of them on TiO₂. r²SCAN missed 14 measured shifts between two lines of one element in one sample by 0.30 eV on average, or 11% of their mean size (HSE06 by 0.31 eV and PBEsol by 0.29 eV), and by 1.1 at most, and had the right sign in 14 of the 14 of 0.2 eV or more. It missed 4 distances between lines of unlike elements by 0.34 eV on average, or 0.16% (HSE06 by 0.26 eV and PBEsol by 0.53 eV), and by 0.5 at most. That met our own marks. It had no case like this one, with such a species on this sort of substrate, so these values' errors may be larger. A transition metal's own line in a compound is less sure: r²SCAN missed 6 measured shifts of Ti, Cr, Fe and Co between gases by 0.45 eV on average, or 18% (HSE06 by 0.30 eV). The scale of Ta is set in a metallic crystal, and carries over to other materials less well. On such scales r²SCAN's binding energies of gases were off from measurements by -0.1 to +0.1 eV for Sn, -1.2 to -0.3 eV for Ti, -1.1 to -0.3 eV for Cr, +0.3 to +0.4 eV for Fe and +0.2 to +0.9 eV for Co (at most 0.3%), and no other element was tested. A distance between such a line and another element's has that error too, and shifts between like compounds should be surer. On the molecules by which we chose the PAW files, r²SCAN's shifts differed on average from those of all-electron PySCF, whose whole core relaxes, by 0.03 eV for O (2%; 8 molecules; 0.05 eV in the final-state part alone), 0.05 eV for C (1%; 10 molecules; 0.03 eV in the final-state part alone) and 0.19 eV for Ta (6%; 3 molecules; 0.07 eV in the final-state part alone). In tests on a few insulators and semiconductors, a line moved by 0.03 eV on average and 0.16 at most with the holes twice as far apart, at the same coverage (21 holes, in PBEsol); by 0.03 eV on average and 0.10 at most with a thicker slab (9 holes, in PBEsol); by 0.01 eV on average and 0.08 at most with a finer k-mesh (15 holes, in PBEsol); by 0.03 eV on average and 0.13 at most with a cutoff of 600 eV and exact projectors (9 holes, in r²SCAN). Between our thin slabs of one compound, the distance of the substrate's own lines from each other varies by up to about 0.4 eV (0.7 in SrTiO₃). No shift of a surface species from a free molecule was checked against measurements, and such a one also has the error of the face's vacuum level. The lines are for this coverage, and include the field of the species in the other cells. In three PBEsol tests outside metals, a quarter of the coverage moved a line by 0.14 to 0.37 eV, or 14 to 27% of the species' change to the vacuum level. A line also depends on its structure: bonds 0.02 Å shorter moved one molecule's Hf 4f by 0.22 eV.", "substrate": {"about": "Its own lines are of a hole on one atom near the clean slab's middle, which is only 6 Å under its outermost atoms, moved by their initial-state shifts to the mean of that element's atoms there.", "binding_energy_eV": {"Ta 4f7/2": {"r²SCAN": 31.09, "HSE06": 31.19, "PBEsol": 30.48}, "O 1s": {"r²SCAN": 535.23, "HSE06": 535.32, "PBEsol": 535.34}}, "standard_deviation_of_those_atoms'_levels_in_r²SCAN_eV": {"Ta": 0.24, "O": 0.39}, "electronic_permittivity_in_the_slab's_middle_in_r²SCAN": 4.7, "change_of_the_vacuum_level_from_the_clean_face's_in_r²SCAN_eV": -0.14}, "lines": [{"line": "O 1s", "atom": "O1", "which_is": "O in MeOH, bonded to H and C, and to Ta of the surface", "atoms_like_it_with_itself": 1, "bond_lengths_ang": {"H": [0.96], "C": [1.45], "surface Ta": [2.32]}, "height_over_the_clean_face's_outermost_heavy_atom_ang": -1.8, "binding_energy_eV": {"r²SCAN": 538.8, "HSE06": 538.84, "PBEsol": 538.79}, "shifts": [{"from": "the substrate's own line", "eV": {"r²SCAN": 3.57, "HSE06": 3.53, "PBEsol": 3.44}, "initial-state_part_in_r²SCAN_eV": 1.75, "final-state_part_in_r²SCAN_eV": 1.82}, {"from": "free MeOH's O bonded to H and C", "eV": {"r²SCAN": -0.3, "HSE06": -0.26, "PBEsol": -0.39}, "initial-state_part_in_r²SCAN_eV": 1.61, "final-state_part_in_r²SCAN_eV": -1.91}], "in_r²SCAN": {"bader_charge_without_and_with_the_hole_e": [-1.18, -0.72], "species'_gain_of_bader_electrons_with_the_hole": 0.15, "correction_for_the_hole's_images_already_included_eV": 2.43}}, {"line": "C 1s", "atom": "C2", "which_is": "C in MeOH, bonded to 3 H and O", "atoms_like_it_with_itself": 1, "bond_lengths_ang": {"H": [1.09, 1.09, 1.09], "O": [1.45]}, "height_over_the_clean_face's_outermost_heavy_atom_ang": -1.4, "binding_energy_eV": {"r²SCAN": 291.62, "HSE06": 291.68, "PBEsol": 291.5}, "shifts": [{"from": "free MeOH's C bonded to 3 H and O", "eV": {"r²SCAN": -0.89, "HSE06": -0.84, "PBEsol": -0.98}, "initial-state_part_in_r²SCAN_eV": 0.56, "final-state_part_in_r²SCAN_eV": -1.45}], "in_r²SCAN": {"bader_charge_without_and_with_the_hole_e": [0.44, -0.62], "species'_gain_of_bader_electrons_with_the_hole": 0.12, "correction_for_the_hole's_images_already_included_eV": 2.48}}, {"line": "Ta 4f7/2", "atom": "Ta3", "which_is": "surface Ta bonded to 5 O, and to O of the species", "atoms_like_it_with_itself": 1, "bond_lengths_ang": {"O": [1.86, 1.94, 1.94, 1.98, 2.0], "species O": [2.32]}, "height_over_the_clean_face's_outermost_heavy_atom_ang": -3.8, "binding_energy_eV": {"r²SCAN": 30.88, "HSE06": 30.95, "PBEsol": 30.28}, "shifts": [{"from": "the substrate's own line", "eV": {"r²SCAN": -0.21, "HSE06": -0.24, "PBEsol": -0.2}, "initial-state_part_in_r²SCAN_eV": -0.22, "final-state_part_in_r²SCAN_eV": 0.01}], "in_r²SCAN": {"bader_charge_without_and_with_the_hole_e": [2.93, 2.82], "correction_for_the_hole's_images_already_included_eV": 2.17}}], "agreement_of_the_functionals": {"shifts_whose_sign_they_agree_on": 4, "shifts_whose_sign_they_disagree_on": 0, "their_mean_span": "0.11 eV, or 9% of the shifts' mean size"}, "clean_face's_top_atoms'_binding_energies_in_r²SCAN_eV": ["O bonded to H and Ta, 1.2 Å deep: 535.55", "O bonded to H and Ta, 0.3 Å deep: 537.35", "Ta bonded to 5 O, 3.6 Å deep: 30.95", "O bonded to H and 2 Ta, 1.8 Å deep: 536.95", "O bonded to 2 Ta, 3.0 Å deep: 535.31", "Ta bonded to 6 O, 2.8 Å deep: 30.89", "O bonded to 3 Ta, 2.8 Å deep: 535.59"], "structure": {"about": "In Å, with z along the outward normal. The atoms with lines are numbered, and the rest of the species and the slab's nearest atoms follow.", "cell_ang": [[11.128, 0.0, 0.0], [-0.443, 11.412, 0.0], [0.0, 0.0, 23.0]], "atoms": ["O1 0.00 0.00 0.00", "C2 -1.26 -0.61 0.37", "Ta3 1.02 -0.51 -2.02", "H -1.53 -0.29 1.37", "H -1.99 -0.25 -0.35", "H -1.18 -1.70 0.31", "H 0.67 -0.20 0.67", "O 1.75 -1.18 -3.60", "O -0.81 -0.05 -2.50", "O 1.15 1.36 -2.52", "O 0.99 -2.30 -1.18", "O 2.51 -0.13 -0.73", "O -3.37 -1.22 -2.51", "O -0.99 -2.36 -3.48", "Ta -0.46 1.79 -3.51", "O 6.11 -1.59 -0.02", "H 6.46 -2.11 0.70", "O -0.66 0.08 -4.98", "O -4.14 2.22 -1.47", "H -0.38 3.48 -0.03", "O 2.88 -3.38 -2.87", "O 3.95 -0.86 1.77"]}, "run_times": ["the ground state of a slab in VASP, in PBEsol and then r²SCAN and then HSE06, with its answer to a field (108 atoms): 1,743 s on 16 vCPUs (Intel Xeon).", "a core hole of a slab in VASP, in PBEsol and then r²SCAN and then HSE06, 3 runs (108 atoms): 683 to 1,115 s each on 16 vCPUs (Intel Xeon)."]}